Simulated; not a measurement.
{"formula": "Na5Hf2F13", "space_group": "C2/m", "property": "point defect", "of": {"defect": "F vacancy", "site": ["F", "8j", 0.1337, 0.2741, 0.9303]}, "method": {"name": "DD-RSH-CAM supercell at one k-point, with the atoms held where r²SCAN left them after a search in PBEsol, and corrected for its size", "program": "VASP 6.6.1, with our DFT code for the band gap and the permittivities, and pydefect 0.10.1 for the correction", "known_error": "Seven anion vacancies' levels were 0.2 eV from measured ones on average."}, "notes": ["VASP then ran DD-RSH-CAM on three of the defect's structures and on the perfect cell, with the atoms held. Those are the states that were stable in r²SCAN or might become so, and the hybrid hasn't tested any other charge. The valence-band top is the perfect cell's highest level, moved by r²SCAN's step from its k-point to the true top, and the gap of 13.5 eV is DD-RSH-CAM's by our DFT code. These values leave out spin–orbit coupling, which hardly changes the ground state's gap. DD-RSH-CAM's share of exact exchange falls from 100% at short range to 50% at long range, which is the inverse of the crystal's electronic permittivity, and is half way between at 0.3 Å. Where a band edge is made of d levels whose shell isn't full, DD-RSH-CAM's gap can be far too wide: by 1 to 3 eV in the monoxides from MnO to NiO (Liu et al., 2020, J. Phys.: Condens. Matter 32, 015502). In our tests it is 0.7 eV too wide in TiO₂, whose shell is empty, and in LiCoO₂, whose cobalt has no moment, it is 6.5 eV where HSE06 gives 4.2.", "The remaining notes are on the crystal's structure and ground state.", "The gap of a halide in r²SCAN is typically 25 to 35% too narrow, by our tests."], "caution": "Some of these results are doubtful; see the notes after them.", "values": {"host_band_gap_eV": 13.54, "stable_charges": [1, 0, -1], "further_charges_may_be_stable": true, "transition_levels": [{"charges": "+1/0", "above_valence_band_eV": 10.78, "below_conduction_band_eV": 2.76}, {"charges": "0/-1", "above_valence_band_eV": 11.84, "below_conduction_band_eV": 1.71}]}, "structure": {"cell": {"a": 11.526, "b": 5.476, "c": 8.376, "beta": 97.25}, "sites": [["Na", "2a", 0, 0, 0], ["Na", "4i", 0.164, 0, 0.4278], ["Na", "4i", 0.2777, 0, 0.8456], ["Hf", "4i", 0.4268, 0, 0.2558], ["F", "2d", 0, 0.5, 0.5], ["F", "8j", 0.0619, 0.2618, 0.2498], ["F", "8j", 0.1337, 0.2741, 0.9303], ["F", "8j", 0.1814, 0.2624, 0.6429]], "relaxed_in": "r²SCAN", "starting_structure": "a measured one from the Crystallography Open Database"}, "ground_state": {"method": "r²SCAN", "program": "our DFT code", "energy_above_hull_meV_per_atom": 0, "magnetic_order": "none"}, "notes_on_the_results": {"notes": ["Charges from +1 to −1 were calculated, in a supercell of 60 atoms whose images lie 9.9 Å apart. There, at one mean-value k-point, away from Γ, VASP relaxed eight defect structures with PBEsol, and then, with r²SCAN, the best at each charge that the defect held. A relaxation stops, often at its first step in the second functional, once it is predicted to gain under 4 meV more in the first or 8 meV in the second, and that gain is counted. One that runs out of steps may have up to 50 meV left. The size correction (after Kumagai and Oba) uses a static permittivity of 5.8 to 6.8 by axis. Of three sites it is on the one that is lowest at a charge of +1, by 0.13 and 0.45 eV in PBEsol. Its other charges were started only there, and on another site its levels may differ. Of the four sites that F has, only three were calculated.", "As the Fermi level rises through the gap, the defect's charge seems to go from +1 to 0, then −1. (+1/0) lies 10.78 eV above the valence-band top and 2.76 eV below the conduction-band bottom. (0/−1) lies 11.84 eV above the valence-band top and 1.71 eV below the conduction-band bottom.", "Counting from the valence-band top, the study from r²SCAN's energies, in HSE06's gap of 9.0 eV, has (+1/0) at 7.35 eV; (0/−1) at 8.39 eV. That puts (+1/0) 1.68 eV and (0/−1) 0.63 eV below HSE06's conduction-band bottom.", "At a charge of +1, its nearest Hf (at first 2.04 Å away) moves about 0.15 Å outwards, its 3 nearest Na (at first 2.28 to 2.41 Å away) move about 0.2 Å outwards, and its nearest F (at first 2.47 Å away) moves about 0.65 Å inwards. At a charge of 0, with one unpaired electron and 85% of the atoms' spin on one Hf, its nearest Hf (at first 2.04 Å away) moves by under 0.05 Å on average, its 3 nearest Na (at first 2.28 to 2.41 Å away) move about 0.05 Å outwards, and its nearest F (at first 2.47 Å away) moves about 0.05 Å inwards. At a charge of −1, its nearest Hf (at first 2.04 Å away) moves by under 0.05 Å on average, its 3 nearest Na (at first 2.28 to 2.41 Å away) move about 0.1 Å inwards, and its nearest F (at first 2.47 Å away) moves about 0.2 Å outwards.", "The study in r²SCAN has these doubts, which the hybrid hasn't tested. A separate search, for the crystal's doping limits, found this defect lower, with a formation energy at the valence-band top of 9.33 eV at a charge of −1, though perhaps on another site. So a stable charge or a level may be missing or wrong here.", "In the study in r²SCAN, the last electron at a charge of −1 is bound hardly more deeply, if at all, than one that traps itself in the perfect crystal, which gains 1.27 eV with its self-interaction avoided. So it may belong or pass to the host, and that charge may not be stable."]}, "run_times": {"this_property": ["Our DFT code, r²SCAN DFPT permittivity and Born charges with their ground state (20 atoms, 36 k-points, further k-points of its own for the field's response): 16 s on 16 vCPUs (AMD EPYC).", "Our DFT code, RPA@r²SCAN dielectric matrix at one q-point with its ground state (20 atoms, 3 k-points, 1,094 empty bands, 150 eV screening cutoff): 17 s on 16 vCPUs (Intel Xeon).", "Our DFT code, DD-RSH-CAM single point (20 atoms, 30 k-points): 88 s on 16 vCPUs (Intel Xeon).", "Our DFT code, DD-RSH-CAM's screened stand-in single point with band energies (20 atoms, 30 k-points, bands at 2 k-points): 1.8 min on 16 vCPUs (Intel Xeon).", "Our DFT code, r²SCAN single point (20 atoms, 36 k-points): 10 s on 4 vCPUs (Intel Xeon).", "Our DFT code, HSE06 single point with band energies (20 atoms, 30 k-points, bands at 2 k-points): 86 s on 16 vCPUs (Intel Xeon).", "Our DFT code, r²SCAN single point with band energies (20 atoms, 72 k-points, bands at 4 k-points): 13 s on 4 vCPUs (Intel Xeon).", "Our DFT code, r²SCAN DFPT Γ-point phonons, permittivity and Born charges with their ground state (20 atoms, 36 k-points, further k-points of its own for the field's response): 45 s on 16 vCPUs (Intel Xeon).", "pydefect, finite-size charge corrections, 9 runs: 1 to 3 s each on 4 vCPUs (AMD EPYC), summing to 18 s.", "Its runs, timed or not, include those on the perfect crystal, and the semilocal search for the defect's structures."]}}